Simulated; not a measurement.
{"formula": "Fe3Pt", "space_group": "Pm-3m", "property": "surface energy and work function", "of": {"face": "(1 0 0)", "terminations": ["FePt, with 2 Fe at 1.87 Å beneath it as cut", "2 Fe, with FePt at 1.87 Å beneath it as cut"]}, "method": {"name": "r²SCAN on a slab", "program": "dft", "known_error": "In our r²SCAN tests on four faces of Fe and Ni, work functions were 0.25 to 1.0 eV too low, and Fe's mean surface energy matched measurement; other magnets' are untested."}, "notes": ["The slab was started in the crystal's magnetic order, and no other was tried at the face.", "The surface stress is rough: in our test on one face of a metal, it went from 0.8 to 1.9 N/m with the mesh and the thickness.", "The moments are sizes, for each element's outermost atoms, however deep those lie. Each is within a sphere whose radius is about 0.4 of its atom's shortest bond, so a change in that bond at the face changes the value by that alone.", "The cut breaks 28.5 Fe–Fe (2.65 Å) and 28.5 Fe–Pt (2.65 Å) bonds per nm², for the two new faces together.", "The slab's two sides differ, so its energy and stress are their means, and any pair of numbers is in the order of the terminations.", "The slab is bare and stoichiometric. A learned potential (PET-OMat) chose its cut and starting positions, from which r²SCAN relaxed it, with its middle held. A reconstruction may have been missed, and no other thickness was tried.", "The values leave out spin–orbit coupling.", "The remaining notes are on the crystal's structure and ground state.", "A real form can lie above another if it is made at high pressure or temperature. DFT can also misrank two forms, as r²SCAN puts rutile above anatase, and hcp Co above bcc.", "r²SCAN puts the magnetic metals Cr, Fe and Co too low in energy beside many of their compounds, so one that has been made can seem unstable, most of all where that element is among its competing phases.", "r²SCAN can give a metal moments that are too large, or that the real one lacks, and can choose the wrong order."], "caution": "The crystal's structure or ground state is in some doubt; see the notes after the results.", "structure": {"cell": {"a": 3.746}, "sites": [["Fe", "3c", 0, 0.5, 0.5], ["Pt", "1a", 0, 0, 0]], "relaxed_in": "r²SCAN", "starting_structure": "a measured one from the Crystallography Open Database", "slab": {"atoms": 12, "thickness_A": 11.2, "surface_cell": {"a": 3.75, "b": 3.75, "gamma": 90.0}}}, "values": {"mean_surface_energy_J_per_m2": 2.33, "work_function_eV": [4.6, 4.44], "mean_tensile_surface_stress_averaged_over_directions_N_per_m": 3.2, "outer_atoms_move_out_from_slab_middle_A": [{"Fe": 0.0, "Pt": -0.05}, {"Fe": -0.02}], "moment_within_spheres_of_topmost_atoms_μB": [{"Fe": 3.34, "Pt": 0.37}, {"Fe": 3.19, "Pt": 0.37}], "their_moment_within_spheres_in_the_crystal_μB": [{"Fe": 3.11, "Pt": 0.38}, {"Fe": 3.11, "Pt": 0.38}]}, "ground_state": {"method": "r²SCAN", "program": "dft", "energy_above_hull_meV_per_atom": 52, "magnetic_order": "ferromagnetic"}, "notes_on_the_results": {"notes": ["The remaining notes are on the crystal's structure and ground state.", "The crystal lies 52 meV per atom above another structure of this formula, one from Alexandria in space group Pm-3n."]}, "run_times": {"this_property": ["The learned potential PET-OMat, first guess at the structure, which DFT may not use (4 atoms): 7 s on 4 vCPUs (AMD EPYC).", "The learned potential PET-OMat, screening and relaxations of candidate slabs, 3 runs (at most 96 atoms): from 22 s (1 face) to 1.7 min (8 faces) on 16 vCPUs, summing to 2.6 min.", "r²SCAN relaxation in a fixed cell, 4 runs (spin-polarised, cell with vacuum): from 47 s (20 atoms, 49 k-points, 4 steps) to 11 min (32 atoms, 35 k-points, 6 steps) on 16 vCPUs, summing to 16 min.", "r²SCAN single point, 5 runs (spin-polarised): from 45 s (20 atoms, 121 k-points, cell with vacuum) to 3.1 min (32 atoms, 88 k-points, cell with vacuum) on 16 vCPUs (AMD EPYC), summing to 10 min.", "r²SCAN single point, 3 runs (4 atoms, spin-polarised): from 42 s (4,050 k-points) to 2.3 min (4,125 k-points) on 4 vCPUs (AMD EPYC), summing to 5.0 min.", "Together these used 7.9 vCPU-hours.", "These runs were for 4 cuts of its faces together."]}}